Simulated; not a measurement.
{"series": "Interstitials at the Lomer edge dislocation (C core) in 3C-SiC", "what_changes": "the defect", "about": "These values are gathered from the members' own records, and the series may have further members that aren't given here. A pair of members is compared in the methods that have both. The methods disagree on it if two put it in opposite orders, each by more than any stated margin, and it's otherwise too close to tell if one is within that margin. Signs are counted likewise. A percentage is null where the mean size is within the margin. Agreement between methods doesn't show that they're right.", "quantities": [{"quantity": "the binding energy at the best place found, with the Fermi level at mid-gap unless a note says otherwise, in eV (positive for attraction)", "methods_and_checks": ["Plane-wave PAW DFT, on periodic arrays of dislocations 1 to 4 nm apart. r²SCAN relaxed the structures, and the other methods are single points. This kind of calculation missed its small check against measurements. In Si, r²SCAN binds neutral O 44% and neutral B 90% more strongly than measured, and neutral Au 53% more weakly, though measurements average over sites. A weaker check of sites, mostly against images of nitride alloys, passed with 9 of 10: in eight cases in GaN, AlN and diamond (four from one experiment) r²SCAN puts the solute on the observed side of the core, as its size alone would, and in GaN it picks the dislocation that gathers more Al, but not the one that gathers more Mg. Binding energies in other hosts, and the charge levels, are unchecked."], "members": [{"member": "H", "note": "Its charge is +1 at the core and +1 in the perfect crystal. Its record lists other doubts."}, {"member": "He", "note": "Its record lists doubts.", "r²SCAN": 1.5, "HSE06": 1.43, "dielectric-dependent r²SCAN hybrid": 1.49}, {"member": "Li", "note": "Its charge is +1 at the core and +1 in the perfect crystal. Its record lists doubts.", "r²SCAN": 1.5, "HSE06": 1.45, "dielectric-dependent r²SCAN hybrid": 1.5}, {"member": "B", "note": "Its charge is +1 at the core and +3 in the perfect crystal. Its record lists doubts.", "r²SCAN": 3.46, "HSE06": 3.01, "dielectric-dependent r²SCAN hybrid": 3.42}, {"member": "C", "note": "Its charge is +1 at the core and +1 in the perfect crystal. Its record lists doubts.", "r²SCAN": 2.73, "HSE06": 2.77, "dielectric-dependent r²SCAN hybrid": 2.82}, {"member": "O", "note": "Its record lists doubts.", "r²SCAN": 4.26, "HSE06": 4.2, "dielectric-dependent r²SCAN hybrid": 4.27}, {"member": "Na", "note": "Its charge is +1 at the core and +1 in the perfect crystal. Its record lists doubts.", "r²SCAN": 4.91, "HSE06": 4.83, "dielectric-dependent r²SCAN hybrid": 4.93}, {"member": "Al", "note": "Its charge is +3 at the core and +3 in the perfect crystal. Its record lists doubts.", "r²SCAN": 2.09, "HSE06": 2.11, "dielectric-dependent r²SCAN hybrid": 2.07}, {"member": "Si", "note": "Its charge is 0 at the core and +3 in the perfect crystal. Its record lists doubts.", "r²SCAN": 4.02, "HSE06": 3.52, "dielectric-dependent r²SCAN hybrid": 3.91}, {"member": "Ni", "note": "Its charge is +1 at the core and 0 in the perfect crystal. Its record lists doubts.", "r²SCAN": 1.76, "HSE06": 2.19, "dielectric-dependent r²SCAN hybrid": 2.11}]}]}